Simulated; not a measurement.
{"formula": "Fe3O4", "space_group": "Imma", "property": "the electronic and static permittivities, Born charges and optical vibrations at Γ", "method": {"name": "the dielectric response, starting from the crystal as relaxed in PBE+U (U = 3.5 eV on Fe)", "program": "our DFT code", "run_in": "PBE+U", "as_run": ["Our DFT code calculated the response to a field and the vibrations at Γ by perturbation theory in PBE+U, for the relaxed crystal, in its magnetic order."], "by_quantity": ["birefringence: PBE+U, of the electrons alone, at long wavelengths; in size", "refractive index: PBE+U, of the electrons alone, at long wavelengths"], "in_general": "Perturbation theory gives the electronic permittivity and, except in most magnets, the Born charges. Where it can't take the ground state's functional, another stands in. Harmonic vibrations give the ions' part. Against measurements, r²SCAN's electronic permittivity was typically 5% off (HSE06's 2%), at worst 31% high or 66% low, and the top frequency 3%. Across 120 crystals, r²SCAN's static permittivity was typically 4% off below 20, and 21% above. Our DFT code gives the electrons' response and force constants. A repeat uses VASP. Our own scripts take slopes where runs give only forces or Berry phases, impose symmetry and sum rules, find the modes, and apply Gonze and Lee's formulas.", "caveats": ["In our tests r²SCAN's ε∞ was 7% above measurement in GaAs, but 29% in Cu₂O, whose band edge has d states."]}, "notes": ["Our DFT code calculated the response to a field and the vibrations at Γ by perturbation theory in PBE+U, for the relaxed crystal, in its magnetic order."], "caution": "Some of these results are doubtful; see the notes after them.", "values": {"electronic_permittivity": 7.51, "static_permittivity": null, "refractive_index": 2.74, "birefringence": 0.15, "lowest_optical_vibration_at_Γ_in_cm⁻¹": -153, "highest_vibration_at_Γ_without_the_longitudinal_shift_in_cm⁻¹": 632, "highest_vibration_at_Γ_with_the_longitudinal_shift_in_cm⁻¹": 632}, "structure": {"cell": {"a": 5.974, "b": 6.04, "c": 8.592}, "sites": [["Fe", "4a", 0, 0, 0], ["Fe", "4c", 0.25, 0.25, 0.25], ["Fe", "4e", 0, 0.25, 0.6313], ["O", "8h", 0, 0.0041, 0.2383], ["O", "8i", 0.2362, 0.25, 0.9979]], "relaxed_in": "PBE+U (U = 3.5 eV on Fe)", "starting_structure": "a measured one from the Crystallography Open Database"}, "notes_on_the_results": {"notes": ["Electronic permittivity ε∞, with the ions held: 6.99 along a, 7.74 along b and 7.80 along c, with a mean of 7.51. Well below the gap and above the vibrations, the mean gives a refractive index of 2.740, and the birefringence is 0.150. In PBE+U, whose gaps are usually too narrow, the least direct gap is only 0.68 eV, so the index and the figures that follow from it may be too large. In our tests r²SCAN's ε∞ was 7% above measurement in GaAs, but 29% in Cu₂O, whose band edge has d states.", "Born charges in e, as means over directions: Fe1 +4.02 (principal values +3.32, +4.20 and +4.53), Fe2 +2.03 (principal values +1.62, +2.18 and +2.30), Fe3 +3.25, O1 −2.27 (principal values −3.31, −1.85 and −1.65), O2 −2.38 (principal values −3.26, −2.27 and −1.60).", "The static permittivity is too unsure to count as a result. A vibration at Γ is imaginary, at 153i cm⁻¹, so in PBE+U the crystal would distort, unless zero-point motion or heat holds it. The ions' response holds only at a minimum. Moving the atoms along the vibration at 153i cm⁻¹ would lower the space group to C2/c. As calculated, the static permittivity would be 15.7 along a, 24.0 along b and 17.4 along c, with a mean of 19.0.", "Optical vibrations at Γ, without the longitudinal shift, run from 153i to 632 cm⁻¹, and number 39. The lowest one's kinetic energy is 100% O, and the highest one's 100% O. With the field that a long polar wave brings, the polar vibrations reach 631 cm⁻¹ at most, so the highest frequency is still the 632 of one that isn't polar.", "By site, the lowest vibration's kinetic energy is 100% O1."], "on_the_method": {"caveats": ["In PBE+U, whose gaps are usually too narrow, the least direct gap is only 0.68 eV, so the index and the figures that follow from it may be too large.", "The static permittivity is too unsure to count as a result. A vibration at Γ is imaginary, at 153i cm⁻¹, so in PBE+U the crystal would distort, unless zero-point motion or heat holds it."]}}, "run_times": {"this_calculation": ["Our DFT code, PBE+U DFPT Γ-point phonons, permittivity and Born charges with their ground state (14 atoms, 245 k-points, 672-point k-mesh for the field's response in a reduced basis, spin-polarised): 8.5 min on 32 vCPUs (AMD EPYC)."]}}